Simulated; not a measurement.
{"defect": "a dangling bond on Si, backed by two Si and one O", "passivant": "F", "place": "0.5 Å into the Si from interface 4, the lower (001) face of Si under SiO₂", "stack": "HfO₂/SiO₂ on Si(001)", "series": ["one dangling bond's passivants (at H114, a dangling bond on Si, backed by two Si and one O) in a stack of HfO₂/SiO₂ on Si(001), by the passivant", "F on the dangling bonds in a stack of HfO₂/SiO₂ on Si(001)", "F, at the dangling bond that H114 leaves in a stack of HfO₂/SiO₂ on Si(001), and in stacks of the same bonding, by the high-κ layer's share of Zr", "F, at the dangling bond that H114 leaves in a stack of HfO₂/SiO₂ on Si(001), and in stacks of the same bonding, by the channel's share of Ge"], "model": "The clean cell has 289 atoms and is 10.9 × 10.9 Å in the plane. It repeats 16 Å of Si, 6 Å of amorphous SiO₂, 10 Å of amorphous HfO₂ and 6 Å of amorphous SiO₂, with no vacuum. The cell is a periodic stack of 16 Å of Si(001), at its own r²SCAN lattice in the plane, and 10 Å of amorphous HfO₂, of about 9.5 g/cm³, with 6 Å of amorphous SiO₂ between them on each side. The channel's two faces have 24 Si–O and 4 Si–H bonds, and 2 Si–Si between their own atoms. The film has just enough oxygen to close every shell. The learned potentials NEP89 and PET-MAD melted the film and cooled it over about 160 ps, with restraints that kept the faces' chosen bonds, the layers and a small dipole, and kept it from crystallising. It was chosen from several such quenches for a clean gap and a weak field in the channel, in r²SCAN. r²SCAN made and undid 24 defects in it, to let it settle, and relaxed its atoms and its period. A real interface has many local structures, and this is only one model.", "method": "Plane-wave PAW DFT in our DFT code, with waves that fade out about a cutoff of 510 eV and end at 561, the one k-point (¼, ¼, ¼) and 0.01 eV of Gaussian smearing. The meta-GGA r²SCAN and the screened hybrid HSE06 each relaxed all the atoms, at a fixed lattice. The learned potential PET-MAD, which knows no charge, relaxed 10 starts of the bare defect and 40 with the passivant, and proposed their forms. Rough neutral single points, and then the relaxed states' orbitals, suggested which charges could be stable with the Fermi level between about -1.6 and 2.7 eV on HSE06's scale below. No charge past ±4 was tried, nor past ±2 in a cell that differs from the clean one only by an O atom or an added H. r²SCAN relaxed the likeliest forms, and any that were built by rule, with the charge +1, 0 or −1 when bare and 0 with the passivant. In each charge that the passivated one held, it also relaxed any new form among the lowest two that another learned potential found from those forms and 32 or more distortions. For the passivated defect that search had two rounds, whose starts and forms are counted together, repeats included. The second had more and other distortions, and handed up to twice as many forms to r²SCAN. HSE06 relaxed the lowest of them, and further starts. Each charge's lowest state was then solved again with a free spin and a search for lower electronic states. A charge counts only if it stays at the defect, and its periodic images are removed by this study's own solution of Komsa and Pasquarello's model for layered dielectrics. The single points are only of the charges that HSE06 holds. So small a cell can't show a shallow level. A layer's band edges are calculated apart, in the same functional on a k-mesh, and lined up by the potential at its inner atoms. They are the bulk material's, and lack a thin layer's confinement, though a monolayer's are those of the lone sheet. A crystal's have r²SCAN's shift from spin–orbit coupling, which nothing else has, and a glass's lie in the tails of its bands. No energy has vibrations or temperature.", "known_errors": "Against 10 measured activation energies of H₂'s reaction with dangling bonds and of the H's loss, with zero-point terms, HSE06 was 0.35 eV off on average (16% of their size). That missed our marks, but beat predicting no change between like cases. The others' mean misses were: HISS 0.36 eV (17%), r²SCAN 0.39 eV (18%). At the Si and Ge of a channel, its barriers counted from H₂ in the gas were on average 0.33 eV too low (21%), and its energies to free an H atom 0.48 eV too high (18%). Some of the measured barriers count from H₂ dissolved in the oxide, which could move that first error by 0.1 eV (6%) either way. Those are all in Si, SiGe, SiC or SiO₂, and no other material's, passivant's or step's energy was checked. r²SCAN's anharmonic X–H stretches were on average 2.6% from 12 measured ones, some of them on free surfaces. That failed our check, as it did no better between like cases than predicting no change. Against 10 measured levels of dangling bonds at Si and SiC under SiO₂, HSE06 was 0.58 eV off on average (28% of the gap). That failed our check, as it did no better between like cases than predicting no change. On Si its +1/0 levels were on average 0.31 eV too low (28%), and its 0/−1 levels 0.13 eV too high (12%). On SiC those of a C adatom over a second-layer C, which may not be the measured centre, were 2.01 eV too high (62%). Against 46 measured levels of main-group defects in bulk crystals, placed in the middle of such stacks' channels, HSE06 gave a value for 43, and was 0.13 eV off on average (7% of the gap). That missed our marks, but beat predicting no change between like cases. Against 24 measured levels of transition metals placed likewise, HSE06 was 0.18 eV off on average (13% of the gap). That passed our check. Against 9 measured levels in insulators, which are less surely assigned, HSE06 gave a value for 7, and was 0.54 eV off on average (8% of the insulator's calculated gap), mostly too low. That missed our marks, but beat predicting no change between like cases. Against 36 measured valence offsets at insulators, HSE06 was 0.73 eV off on average (36% of their size), mostly too low. That missed our marks, but beat predicting no change between like cases. HSE06's isotropic hyperfine couplings were a median of 22% from 9 measured ones. That missed our marks, but beat predicting no change between like cases. This stack's HSE06 barrier for holes from Si into amorphous SiO₂, as a mean over its interfaces, is 0.61 eV (14%) under the median of 4 laboratories' measurements. This stack's HSE06 barrier for holes from amorphous HfO₂ into amorphous SiO₂, as a mean over its interfaces, is 0.54 eV (53%) under the median of 2 laboratories' measurements. This stack's HSE06 barrier for electrons from the valence edge of Si into amorphous SiO₂, as a mean over its interfaces, is 0.63 eV (15%) under the median of 2 laboratories' measurements. A 4×4 k-mesh moved r²SCAN's formation energies of seven defects by up to 0.03 eV (about 1%) in a stack on Si that is 12 Å wide, and a Si vacancy's by 0.18 eV (about 5%) in one of 11 Å. The search for forms had one round unless the method says two, and it can miss a lower one, above all in a glass. After one round, a harder search put some charge over 0.1 eV lower in r²SCAN in 18 of 70 random defects, by 0.55 eV on average (19% of those formation energies) and up to 1.3. After two, a third round did so in 8 of 50 others, by 0.47 eV on average (23% of those formation energies) and up to 1.0. A state with fewer than two unpaired electrons had our DFT code's light search for lower electronic states, and its standard one lowered none of 180 such states. In 139 defects, VASP's r²SCAN levels on the same structures differed by 0.02 eV on average (0.8% of the first layer's HSE06 gap). In 73 cases drawn at random, a wider search from another seed found a passivated form over 0.1 eV lower in r²SCAN for 21, by up to 3.44 eV (74% of its binding energy). In 69 cases, VASP's r²SCAN binding energy on the same structures differed by 0.03 eV on average (0.5%).", "notes": ["The stack was built round an H atom at this site, so a larger passivant may have less room than one that was there as the insulator grew.", "In each charge the search preferred forms in which the passivant stays as a cap on that atom. One with other bonds can be lower.", "The lone interstitial: In HSE06's charge +1 it brings the new bonds Si52–F290 and Si63–F290. In HSE06's charge −1 it brings the new bond Si58–F290.", "With the passivant: No other charge was run, as no form had an orbital at the defect that could take one in that range. This cell can't show a shallow level.", "With the passivant: The defect may have further levels in its own layer's wider gap, since a charge whose orbital lies in the bands of Si can't be kept on it here."], "conventions": "Edges, levels and orbitals count from each functional's own valence edge of Si, where that layer comes nearest to the bare defect, though a lone interstitial inside that layer counts from the edge at its own place. A built-in field makes that edge vary with depth, which moves any energy that changes the charge. A binding energy is what it takes to remove the passivant, and a reaction energy is negative where passivation gives energy off. An energy at an edge or at mid-gap has the Fermi level there in Si, and each defect in its lowest held charge. Atoms keep their numbers in the clean stack, added ones follow those, and z runs across the layers. Each near atom is at its periodic image nearest the defect, so a bond may cross the cell's edge. An IAO charge is an atom's charge in our DFT code's intrinsic atomic orbitals.", "band_edges_eV": {"HSE06": {"Si": {"valence": 0.0, "conduction": 1.13}, "amorphous HfO₂": {"valence": -3.22, "conduction": 2.34}, "amorphous SiO₂": {"valence": -3.77, "conduction": 3.7}}, "HISS": {"Si": {"valence": 0.0, "conduction": 1.41}, "amorphous HfO₂": {"valence": -3.63, "conduction": 2.73}, "amorphous SiO₂": {"valence": -4.29, "conduction": 4.25}}, "TASK": {"Si": {"valence": 0.0, "conduction": 1.0}, "amorphous HfO₂": {"valence": -2.97, "conduction": 2.35}, "amorphous SiO₂": {"valence": -3.56, "conduction": 4.93}}, "r²SCAN": {"Si": {"valence": 0.0, "conduction": 0.76}, "amorphous HfO₂": {"valence": -2.72, "conduction": 1.73}, "amorphous SiO₂": {"valence": -3.18, "conduction": 3.18}}, "G₀W₀ from HSE06, in the bulk crystal, on HSE06's scale, with no like correction to the defect's levels": {"known_error": "G₀W₀'s edges aren't shown to be better than the hybrids'. It has no vertex terms or vibrations, its gap of Si is 1.41 eV, or 26% over the 1.12 measured at room temperature, and a start from r²SCAN made seven crystals' gaps 6 to 15% narrower.", "Si": {"valence": -0.55, "conduction": 0.86}}}, "binding_energy_eV": {"against a free F atom": {"with both in charge 0": {"HSE06": 6.23, "HISS": 6.35, "r²SCAN": 6.36}, "at the valence edge": {"HSE06": 5.98, "HISS": 6.0, "r²SCAN": 6.36}, "at mid-gap": {"HSE06": 6.23, "HISS": 6.35, "r²SCAN": 6.36}, "at the conduction edge": {"HSE06": 6.19, "HISS": 6.35, "r²SCAN": 6.36}}, "against interstitial F, as found at one place 6.5 Å into the Si": {"at the valence edge, where HSE06 gives that the charge +1": {"HSE06": 2.73, "r²SCAN": 3.11}, "at mid-gap, where HSE06 gives that the charge +1": {"HSE06": 3.54, "r²SCAN": 3.49}, "at the conduction edge, where HSE06 gives that the charge −1": {"HSE06": 3.54, "r²SCAN": 3.59}}}, "reaction_energy_at_mid-gap_eV": {"exchanging atoms with F₂ molecules": {"HSE06": -5.45, "HISS": -5.7, "r²SCAN": -5.5}, "from HF, giving off 1/2 H₂": {"HSE06": -2.54, "HISS": -2.66, "r²SCAN": -2.68}}, "effect on the gap of Si": {"bare, it has a deep level in the gap; with the passivant, it is neutral across the gap": ["HSE06", "HISS"], "bare, it is neutral across the gap; with the passivant, it is neutral across the gap": ["r²SCAN"]}, "lowest_held_charges_as_the_Fermi_level_rises_through_that_gap": {"bare": {"HSE06": ["+1", "0", "−1"], "HISS": ["+1", "0"], "TASK": ["0", "−1"], "r²SCAN": ["0"]}, "passivated": {"HSE06": ["0"], "HISS": ["0"], "r²SCAN": ["0"]}}, "charge_transition_levels_eV": {"bare": {"+1/0": {"HSE06": 0.24, "HISS": 0.35, "TASK": -0.19, "r²SCAN": -0.03}, "0/−1": {"HSE06": 1.09, "HISS": 1.45, "TASK": 0.81, "r²SCAN": 0.84}}, "passivated": "No deep level was found."}, "agreement_of_the_functionals": {"spread_of_the_binding_energy_at_mid-gap": "0.13 eV, or 2% of HSE06's binding energy", "all_give_the_reaction_with_the_elements_one_sign": true, "all_give_one_effect_on_the_gap": false}, "bare_at_mid-gap_in_HSE06": [{"charge": "0", "net_spin_moment_mu_B": 1, "atoms": [{"atom": "Si4", "bonds_angstrom": {"O110": 1.639, "Si10": 2.335, "Si15": 2.344}, "bond_angles_degrees": [103.5, 103.7, 115.3], "iao_charge": 0.53, "iao_charge_in_the_clean_stack": 0.7}], "largest_move_of_a_host_atom_angstrom": {"within 5 Å": 0.03, "beyond": 0.01}, "hirshfeld_spins": {"Si4": 0.59}, "hyperfine_couplings_MHz": [{"atom": "Si4", "isotope": "Si-29", "isotropic": -445.8, "principal_values": [-576.1, -382.0, -379.4]}, {"atom": "Si15", "isotope": "Si-29", "isotropic": -39.5, "principal_values": [-52.4, -34.1, -32.2]}, {"atom": "Si10", "isotope": "Si-29", "isotropic": -35.4, "principal_values": [-52.0, -27.9, -26.2]}, {"atom": "O110", "isotope": "O-17", "isotropic": -28.4, "principal_values": [-45.4, -20.3, -19.6]}], "localised_orbitals": [{"eV": -0.21, "spin": "up", "filling": 1.0, "share_on_the_near_atoms": 0.72, "largest_shares": {"Si4": 0.39, "Si10": 0.07, "Si15": 0.07}}, {"eV": 1.5, "spin": "down", "filling": 0.0, "share_on_the_near_atoms": 0.47, "largest_shares": {"Si4": 0.22, "Si10": 0.05, "Si15": 0.05}}], "included_correction_for_periodic_images_eV": 0.0}], "passivated_in_HSE06": [{"charge": "0", "net_spin_moment_mu_B": 0, "atoms": [{"atom": "F290", "bonds_angstrom": {"Si4": 1.597}, "iao_charge": -0.54}, {"atom": "Si4", "bonds_angstrom": {"F290": 1.597, "O110": 1.619, "Si10": 2.332, "Si15": 2.344}, "bond_angles_degrees": [104.4, 104.6, 106.9, 111.4, 112.9, 115.6], "iao_charge": 1.15, "iao_charge_in_the_clean_stack": 0.7}], "new_bonds_angstrom": {"Si4–F290": 1.6}, "largest_move_of_a_host_atom_angstrom": {"within 5 Å": 0.05, "beyond": 0.01}, "included_correction_for_periodic_images_eV": 0.0, "near_atoms_angstrom": {"Si4": [-0.33, -0.3, 0.66], "F290": [0.33, 0.3, -0.66], "O110": [-1.41, -1.41, 0.19], "Si15": [1.22, -1.48, 1.95], "Si10": [-1.6, 1.28, 1.82], "Si3": [-2.43, -2.63, 0.58], "O115": [2.68, 2.39, -0.68], "O152": [0.72, 3.17, -2.22], "Si7": [2.79, -2.7, 0.69], "O155": [-2.08, -1.66, -2.92], "Si18": [-0.15, 2.6, 3.18], "O117": [2.37, -3.3, -0.76], "Si1": [-2.83, 2.96, 0.62], "Si23": [2.62, -0.1, 3.25], "Si185": [2.33, 2.84, -2.18], "Si19": [-2.89, -0.14, 3.2], "O113": [-2.62, -3.39, -0.84], "Si20": [-0.08, -2.87, 3.33], "O199": [2.78, 1.67, -3.19]}}], "run_times": ["r²SCAN relaxation in our DFT code, 33 runs (288 to 290 atoms): 125 to 851 s each on 16 vCPUs (AMD EPYC, Intel Xeon).", "search of the defect's forms with the learned potential PET-MAD, 5 runs (288 to 290 atoms): 217 to 561 s each on 16 vCPUs (AMD EPYC).", "r²SCAN single point with a search for lower states in our DFT code, 6 runs (288 to 290 atoms): 178 to 236 s each on 32 vCPUs (AMD EPYC).", "r²SCAN rough single points on the proposed forms in our DFT code, 7 runs (288 to 290 atoms): 99 to 228 s each on 16 vCPUs (AMD EPYC, Intel Xeon).", "HSE06 relaxation in our DFT code, 5 runs (289 to 290 atoms): 231 to 565 s each on 32 vCPUs (AMD EPYC, Intel Xeon).", "HSE06 single point with a search for lower states in our DFT code, 3 runs (288 to 289 atoms): 65 to 79 s each on one H100.", "HSE06 relaxation in our DFT code, 4 runs (288 to 290 atoms): 23 to 82 s each on one H200.", "HSE06 relaxation in our DFT code (288 atoms): 43 s on one H100.", "HSE06 single point with a search for lower states in our DFT code, 5 runs (288 to 290 atoms): 67 to 76 s each on one H200.", "HISS single point with a search for lower states in our DFT code, 4 runs (288 to 289 atoms): 90 to 111 s each on one H200.", "TASK single point with a search for lower states in our DFT code, 4 runs (288 to 289 atoms): 183 to 395 s each on 32 vCPUs (AMD EPYC).", "relaxations with a learned potential, and not DFT, 6 runs (289 to 290 atoms): 7 to 13 s each on one shared H100.", "r²SCAN single point with a search for lower states in our DFT code (289 atoms): 26 s on one H100.", "HISS single point with a search for lower states in our DFT code (289 atoms): 100 s on one H100."]}